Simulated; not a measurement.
{"formula": "NiSnF6", "space_group": "C2/m", "property": "effective masses", "method": {"name": "r²SCAN+U without spin–orbit coupling or phonons, as the bare bands' conductivity masses, averaged over each edge's carriers at 300 K", "program": "The DFT code and BoltzTraP2 26.3.1"}, "notes": ["A carrier's mass is the harmonic mean over directions.", "The distance to the next band is the least at one k-point, among the states within 0.1 eV of the edge.", "The masses are averaged over magnetic domains.", "Spin–orbit coupling on its heavy atoms can change the masses markedly.", "The moments are held in their order, which a real crystal may have lost at 300 K. Another order, even of nearly the same energy, can halve or double a heavy mass.", "These masses can depend strongly on the U, and with the same U two codes differed by a quarter in one of our tests. Real carriers in such a crystal may hop as small polarons, which are left out.", "The remaining notes are on the crystal's structure and ground state.", "In our tests on five chlorides and bromides, the gap in r²SCAN with a U was up to 1.5 eV too narrow. We have tested no fluoride, whose gap may be several eV too narrow.", "r²SCAN+U can choose the wrong magnetic order, or give one to a crystal that really has none."], "caution": "Some of these results are doubtful; see the notes after them.", "values": {"electron_mass_mₑ": 0.6, "electron_masses_by_direction_mₑ": {"along b": 0.56, "across that direction": 0.62}, "electron_density_of_states_mass_mₑ": 0.59, "effective_density_of_conduction_states_at_300_K_per_cm3": 1.1e+19, "distance_to_the_next_conduction_band_of_its_spin_eV": 0.56, "hole_mass_mₑ": 18, "hole_masses_by_direction_mₑ": {"at 7° from the normal to the bc plane": 13, "along b": 20, "at 7° from c": 22}, "hole_density_of_states_mass_mₑ": 14, "effective_density_of_valence_states_at_300_K_per_cm3": 1.3e+21, "distance_to_the_next_valence_band_of_its_spin_eV": 0.0}, "structure": {"cell": {"a": 9.22, "b": 5.598, "c": 5.304, "beta": 125.11}, "sites": [["Ni", "2a", 0, 0, 0], ["Sn", "2d", 0, 0.5, 0.5], ["F", "4i", 0.2523, 0, 0.1313], ["F", "8j", 0.0603, 0.2518, 0.3119]], "relaxed_in": "r²SCAN+U (U = 2.4 eV on Ni)", "starting_structure": "a calculated one from the Alexandria database"}, "ground_state": {"method": "r²SCAN+U", "program": "dft", "energy_above_hull_meV_per_atom": 12, "magnetic_order": "antiferromagnetic"}, "notes_on_the_results": {"notes": ["The magnetic cell is twice as large as the crystal's primitive cell. That folds the bands, so the next band can be the same one, brought from another wavevector.", "The remaining notes are on the crystal's structure and ground state.", "The crystal lies 12 meV per atom above another structure of this formula, one from the Materials Project in space group R-3."], "on_the_method": {"known_error": "We have no test on magnets or on bands as narrow as its holes', whose masses depend strongly on the functional and the U, and whose real carriers often hop as small polarons."}}, "run_times": {"this_property": ["r²SCAN+U single point with band energies, 5 runs (16 atoms, 192 k-points, spin-polarised): from 27 s (bands at 261 k-points) to 49 s (bands at 320 k-points) on 16 vCPUs (AMD EPYC), summing to 3.1 min.", "BoltzTraP2, band interpolation and Boltzmann transport (16 atoms, 10 bands, 647 irreducible k-points): 12 s on 4 vCPUs (AMD EPYC).", "Together these used 51 vCPU-minutes."]}}